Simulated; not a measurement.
{"formula": "CuZn2GaSe4", "space_group": "I-42m", "property": "band gap", "method": {"name": "HSE06, without phonons or spin–orbit coupling, but for the values that name the coupling", "program": "dft", "known_error": "In our tests on 80 compounds of Cu or Ag, HSE06 missed the measured gap by 0.35 eV on average, and was usually too narrow."}, "structure": {"cell": {"a": 5.64, "c": 11.201}, "sites": [["Cu", "2a", 0, 0, 0], ["Zn", "4d", 0, 0.5, 0.25], ["Ga", "2b", 0, 0, 0.5], ["Se", "8i", 0.2492, 0.2492, 0.1225]], "relaxed_in": "r²SCAN", "starting_structure": "a calculated one from the Materials Project"}, "values": {"band_gap_eV": 1.8, "gap_type": "direct", "valence_top_at": "Γ", "conduction_bottom_at": "Γ", "least_direct_gap_eV": 1.8, "band_gap_with_spin_orbit_eV": 1.76}, "ground_state": {"method": "r²SCAN", "program": "dft", "energy_above_hull_meV_per_atom": 4, "band_gap_eV": 1.04, "magnetic_order": "none"}, "notes_on_the_results": {"notes": ["The gap with spin–orbit coupling is HSE06's, less the 0.04 eV that the coupling takes from the gap in r²SCAN on this structure."]}, "run_times": {"this_property": ["HSE06 single point (8 atoms, 75 k-points): 38 s on 16 vCPUs (AMD EPYC).", "r²SCAN+SOC single point with band energies (8 atoms, 75 k-points, with a search for the band edges): 1.7 min on 16 vCPUs (AMD EPYC).", "Together these used 38 vCPU-minutes.", "Of these, the runs added for a study of the band edges with spin–orbit coupling used 28 vCPU-minutes."]}}